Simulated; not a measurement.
{"formula": "Tl9ScTe6", "space_group": "I4/m", "property": "Bader charges", "method": {"name": "r²SCAN+rVV10, with Bader's analysis of the density", "program": "our DFT code", "known_error": "In our tests on over 100 crystals, our DFT code's and VASP's mean charges of an element differed by 0.01 e in the median, and by about 0.3 e at most, in perchlorates, where our DFT code's match a calculation with all the electrons."}, "notes": ["Sites are numbered by element in the order of the structure's list, and are given only where an element's atoms differ by 0.05 e or more.", "A Bader charge is not an oxidation state: in a salt it's usually smaller, and in an alloy it also counts how the atoms share the space.", "Our own script averages the atoms' charges, and gives any maximum of the density on a bond between two like atoms of a non-metal or metalloid to those atoms.", "The values leave out spin–orbit coupling.", "The remaining notes are on the crystal's structure and ground state.", "Without spin–orbit coupling, a narrow gap in r²SCAN+rVV10 of a compound of Sb, Te, Hg or Tl can be too wide as well as too narrow.", "With spin–orbit coupling a gap in r²SCAN+rVV10 is usually too narrow, so it needn't be nearer the real one than the gap without."], "structure": {"cell": {"a": 8.823, "c": 13.041}, "sites": [["Tl", "2a", 0, 0, 0], ["Tl", "16i", 0.1504, 0.3574, 0.3394], ["Sc", "2b", 0, 0, 0.5], ["Te", "4e", 0, 0, 0.2733], ["Te", "8h", 0.1853, 0.3555, 0]], "relaxed_in": "r²SCAN+rVV10", "starting_structure": "a calculated one, made by putting other elements into a structure from the Materials Project or the Crystallography Open Database and relaxing it with the learned potential PET-OMat"}, "values": {"mean_charges_e": {"Tl": 0.39, "Sc": 1.69, "Te": -0.87}, "charges_of_unlike_sites_e": {"Tl1": 0.46, "Tl2": 0.38, "Te1": -0.93, "Te2": -0.84}, "mean_basin_volumes_Å3": {"Tl": 29.0, "Sc": 12.6, "Te": 39.1}}, "ground_state": {"method": "r²SCAN+rVV10", "program": "our DFT code", "energy_above_hull_meV_per_atom": 2, "magnetic_order": "none"}, "run_times": {"this_property": ["Our DFT code, r²SCAN+rVV10 single point with Bader charges (16 atoms, 75 k-points): 22 s on 16 vCPUs (Intel Xeon)."]}}